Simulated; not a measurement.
{"formula": "LaFeIrO6", "space_group": "P312", "property": "Bader charges", "method": {"name": "r²SCAN+U (U = 2.5 eV on Fe), with Bader's analysis of the density", "program": "our DFT code", "known_error": "In our tests on over 100 crystals, our DFT code's and VASP's mean charges of an element differed by 0.01 e in the median, and by about 0.3 e at most, in perchlorates, where our DFT code's match a calculation with all the electrons."}, "notes": ["A Bader charge is not an oxidation state: in a salt it's usually smaller, and in an alloy it also counts how the atoms share the space.", "Our own script averages the atoms' charges, and gives any maximum of the density on a bond between two like atoms of a non-metal or metalloid to those atoms.", "The values leave out spin–orbit coupling.", "The remaining notes are on the crystal's structure and ground state.", "The magnetic orders were compared without spin–orbit coupling, which is strong on Ir, and can change which is lowest.", "r²SCAN+U can choose the wrong magnetic order, or give one to a crystal that really has none."], "caution": "The crystal's structure or ground state is in some doubt; see the notes after the results.", "structure": {"cell": {"a": 5.201, "c": 5.139}, "sites": [["La", "1a", 0, 0, 0], ["Fe", "1d", "1/3", "2/3", 0.5], ["Ir", "1f", "2/3", "1/3", 0.5], ["O", "6l", -0.0116, 0.3651, 0.7093]], "relaxed_in": "r²SCAN+U (U = 2.5 eV on Fe)", "starting_structure": "a guess, made by putting other elements into another crystal's structure, and relaxing or resizing it with learned potentials"}, "values": {"mean_charges_e": {"La": 2.29, "Fe": 1.94, "Ir": 2.3, "O": -1.09}, "mean_basin_volumes_Å3": {"La": 19.2, "Fe": 7.5, "Ir": 10.6, "O": 13.8}}, "ground_state": {"method": "r²SCAN+U", "program": "our DFT code", "energy_above_hull_meV_per_atom": 10, "magnetic_order": "antiferromagnetic"}, "notes_on_the_results": {"notes": ["The remaining notes are on the crystal's structure and ground state.", "The crystal has moments on Ir, which has no U, and in our tests on such compounds the gap in r²SCAN+U was typically a third of HSE06's."]}, "run_times": {"this_property": ["Our DFT code, r²SCAN+U single point with Bader charges (18 atoms, 196 k-points, spin-polarised): 35 s on 16 vCPUs (AMD EPYC)."]}}